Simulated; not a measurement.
{"fragment": "MoO2(acac)2", "formula": "MoC10H14O6", "covered_by": "Al*, 9 in the cell, or 5.4 a nm²", "abbreviations": {"acac": "acetylacetonate, C5H7O2"}, "face": "Mo(321)", "about": "Part of a network of reactions for the thermal atomic layer deposition of Mo on itself. The slab was cut from the crystal at rev-vdW-DF2's lattice (a = 3.149 Å), and is 8.2 Å thick, with its lowest 45% of atoms held. It has narrow (110) terraces, between close-packed steps. In rev-vdW-DF2's tests of this slab with Cl, CO and an adatom, a finer k-mesh than the energies' moved an energy of adsorption by up to 0.02 eV (0.9%), a wider cell (where the site was the same) by 0.010 eV (0.5%), and more held layers by 0.007 eV (0.4%), where the percentages are of those energies' mean size.", "method": "Plane-wave PAW DFT in our DFT code. rev-vdW-DF2 made the structures and vibrations, from starts that learned potentials proposed, and r²SCAN+rVV10, optB88-vdW and RPBE are single points on those structures. optB88-vdW is close kin to rev-vdW-DF2, so their agreement shows little. RPBE has no dispersion, so it binds large fragments too weakly, to the slab and to each other. A star marks what is adsorbed. Energies are electronic, with no zero-point energy unless they say so. PET-MAD ran with D3 dispersion. The slab is Mo99, with its lowest 45 atoms held, in a cell of 1.67 nm² by 27.5 Å, with a dipole correction. Its k-mesh is 2×2 shifted for structures and 2×2 shifted for energies, which are extrapolated from a Gaussian smearing of 0.2 eV. Each energy had a search for lower electronic states. rev-vdW-DF2's also tested for a magnet, and the other methods have spin only where it found one. In a bond or a structure the slab's atoms are marked (s) and the layer's (l), and z is from the slab's highest atom under the layer alone. Atoms count as bonded within 1.22 times the sum of their covalent radii plus 0.1 Å, and hollows of different stacking aren't told apart. Wavenumbers are with the slab held still, so by the reduced mass the stretch of a bond to one of its atoms is too low, by up to about half where that atom is much the lighter. The layer is held still too, so the stretch of a heavy atom's bond to one of its light atoms can be several times too low. The layer serves as the surface. Its atoms stay near their places in the lowest arrangement found in which all touch the slab, and none of the slab's moves by over about 1.8 Å. Each energy is taken against that layer alone. Whatever the equation names is added to the whole layer. Whether such a layer would form, or last at a process's temperature, isn't tested here.", "the_layer_alone_in_rev-vdW-DF2": {"copies_by_their_bonds": {"Al to 6 Mo": 9}, "contacts_of_bonding_length_between_copies": {"Al–Al": 9}}, "known_errors": ["Against 9 binding energies of H, O and small molecules on Ru, Rh and Ir, derived from measurements, the mean absolute error was 0.33 eV (29% of the mean size) in rev-vdW-DF2, 0.49 (43%) in r²SCAN+rVV10, 0.33 (29%) in optB88-vdW and 0.29 (25%) in RPBE. In rev-vdW-DF2, all of them were too strong. RPBE's error is mostly that of NH₃ and two alkanes, which it binds too weakly or not at all. In rev-vdW-DF2, 7 differences between them of over 0.2 eV (0.61 on average) were 25% off, and 100% had the right sign. So rev-vdW-DF2 missed our pass mark (0.2 eV and 25%, with differences under 50% off and 85% right in sign). Trends between faces are barely tested. No measured case had a halogen, a precursor or a large ligand, or was on Mo or a compound.", "In all 26 whole reactions that were checked against tabulated enthalpies (of metal halides, carbonyls and RuO₄), all four methods put the way from the gaseous precursor to the film too far uphill, by a mean 1.6 to 1.9 eV a molecule (47% to 57% of the mean size). Their spread doesn't show this error, and how it's shared among the steps is unknown.", "That check is of clean faces. Among spectators only two values were checked, water's binding among O on Ru and CO's barrier to burning among O on Rh (with 0.44 of a layer, against the measured 0.5), and the mean absolute error was 0.18 eV (20% of the mean size) in rev-vdW-DF2, 0.33 (37%) in r²SCAN+rVV10, 0.18 (21%) in optB88-vdW and 0.27 (30%) in RPBE. These are too few for a pass.", "A lower arrangement may exist. A fragment that is no step's reactant has seldom had such a start.", "Of 161 random states and tops on covered faces, a search twice as long from another seed found one lower by over 0.1 eV for 29 (18%), by 1.12 eV at most, and only a higher one for 25. It found one for 1 of the 2 that had none.", "In 14 random cases with no spin in the narrower cells, VASP's r²SCAN+rVV10 gave the saddles' heights over their two ends within 0.008 eV of this program's on average (1.0% of their mean size), and 0.04 eV at worst."], "search": "The learned potential PET-MAD relaxed 112 starts, and then 96 changes to the lowest. The starts brought the free molecule down onto the layer, and as that could bond its centre to the surface, 48 more were docked. Another learned potential relaxed the lowest again, with more starts. DFT relaxed 5 of the proposed structures. The given state is from one that was taken from the path of a step.", "reaction": "MoO2(acac)2(g) → MoO2(acac)2*", "its_energy_eV": {"covered": {"rev-vdW-DF2": -6.09, "r²SCAN+rVV10": -6.81, "optB88-vdW": -6.15, "RPBE": -2.74, "range": "4.07 eV, 75% of their mean size (0.72 eV without RPBE)", "signs": "agree"}, "clean": {"rev-vdW-DF2": -7.17, "r²SCAN+rVV10": -8.0, "optB88-vdW": -6.97, "RPBE": -3.54}}, "rise_from_the_clean_face_eV": {"rev-vdW-DF2": 1.08, "r²SCAN+rVV10": 1.2, "optB88-vdW": 0.82, "RPBE": 0.8, "range": "0.40 eV, 41% of their mean size (0.38 eV without RPBE)", "signs": "agree"}, "in_rev-vdW-DF2": {"bonded": "Mo to 1 Al and 4 Mo; C to 1 Mo; H to 1 Mo; C to 2 Mo; O to 1 Mo (×2); C to 1 Al; O to 1 Al; O to 2 Al; O to 2 Al and 1 Mo", "bonded_on_the_clean_face": "Mo to 6 Mo; O to 2 Mo (×3); C to 1 Mo; C to 3 Mo; H to 1 Mo; C to 2 Mo; O to 3 Mo", "bonds_to_the_slab_Å": {"Mo1–Mo(s)": [2.64, 2.76, 2.89, 3.14], "Mo1–Al(l)": [2.83], "C2–Mo(s)": [2.53], "H4–Mo(s)": [2.0], "C6–Mo(s)": [2.41, 2.58], "O7–Mo(s)": [2.06], "C8–Al(l)": [2.21], "O15–Al(l)": [1.81], "O21–Mo(s)": [2.25], "O30–Al(l)": [1.8, 1.83], "O31–Al(l)": [1.87, 1.91], "O31–Mo(s)": [2.3]}, "own_bonds_Å": {"C2–H4": 1.17, "C2–C6": 1.5, "Mo1–O7": 2.11, "C6–O7": 1.41, "C6–C8": 1.5, "C8–C10": 1.4, "C10–C11": 1.5, "C10–O15": 1.32, "C16–C20": 1.49, "Mo1–O21": 2.11, "C20–O21": 1.31, "C20–C22": 1.4, "C22–C24": 1.41, "C24–C25": 1.5, "Mo1–O29": 2.11, "C24–O29": 1.28, "Mo1–O30": 2.15, "Mo1–O31": 2.13}, "bader_charge_e": -4.26, "bader_charges_e": {"Mo1": 1.38, "C2": -0.06, "C6": 0.21, "O7": -1.06, "C8": -0.37, "C10": 0.66, "C11": 0.02, "O15": -1.35, "C16": 0.0, "C20": 0.65, "O21": -1.17, "C22": -0.04, "C24": 0.77, "C25": 0.02, "O29": -1.12, "O30": -1.58, "O31": -1.54}, "work_function_eV": {"the_layer_alone": 4.58, "with_it": 3.62}, "moment_of_the_cell_μB": 0.27, "structure_Å": "Mo1 0.00 0.00 1.68; C2 2.13 2.77 2.58; H3 2.55 3.49 3.30; H4 2.94 2.71 1.74; H5 2.16 1.75 2.98; C6 0.72 3.12 2.17; O7 -0.20 2.06 2.12; C8 0.11 4.31 2.86; H9 0.83 4.95 3.38; C10 -1.23 4.55 3.17; C11 -1.61 5.71 4.03; H12 -0.74 6.25 4.43; H13 -2.23 5.34 4.87; H14 -2.24 6.40 3.45; O15 -2.25 3.87 2.68; C16 -4.03 -0.72 3.31; H17 -4.59 0.21 3.10; H18 -4.38 -1.15 4.25; H19 -4.26 -1.43 2.48; C20 -2.57 -0.45 3.32; O21 -2.05 -0.03 2.19; C22 -1.82 -0.65 4.49; H23 -2.39 -0.97 5.36; C24 -0.44 -0.43 4.67; C25 0.15 -0.58 6.05; H26 0.93 -1.36 6.02; H27 -0.59 -0.83 6.81; H28 0.66 0.36 6.33; O29 0.38 -0.11 3.75; O30 0.13 -2.12 1.97; O31 2.09 -0.38 1.48; Mo(s) -0.69 -0.98 -0.80; Mo(s) 1.66 0.36 -0.66; Mo(s) -2.66 0.62 0.13; Mo(s) -0.33 2.06 0.06; Al(l) 1.72 -2.16 1.07; Mo(s) 1.99 3.46 0.15; Al(l) -0.12 5.16 0.83; Al(l) -2.65 3.64 0.94; Al(l) -0.80 -3.26 0.93; Al(l) 3.92 -0.46 0.92"}, "doubts": ["Some of these results are doubtful; see the notes after them."], "notes_on_the_results": {"doubts": ["In rev-vdW-DF2 1 of 5 starts of MoO2(acac)2* on the clean face didn't stay as they were. The lowest of those became MoO(acac)2* + O*, 1.25 eV above the given state, which may be short-lived."]}, "run_times": ["a search for a fragment's layers with the learned potential PET-MAD (135 atoms): 2,510 s on 16 vCPUs (Intel Xeon).", "anneals by molecular dynamics, and relaxations with a learned potential, and not DFT (108 atoms): 92 s on one shared H100.", "relaxations with a learned potential, and not DFT, 2 runs (108 to 139 atoms): 2 to 69 s each on one shared H100.", "rev-vdW-DF2 relaxation of a slab in our DFT code, 7 runs (108 to 139 atoms): 187 to 3,238 s each on 16 vCPUs (AMD EPYC, Intel Xeon).", "rev-vdW-DF2 single point on a slab in our DFT code, with a search for lower electronic states, 4 runs (108 to 139 atoms): 54 to 1,085 s each on 16 vCPUs (AMD EPYC, Intel Xeon).", "a search for a fragment's poses with the learned potential PET-MAD (139 atoms): 2,208 s on 16 vCPUs (Intel Xeon).", "r²SCAN+rVV10 single point on a slab in our DFT code, with a search for lower electronic states (108 atoms): 547 s on 16 vCPUs (Intel Xeon).", "optB88-vdW single point on a slab in our DFT code, with a search for lower electronic states, 2 runs (108 to 139 atoms): 81 to 4,275 s each on 16 vCPUs (AMD EPYC, Intel Xeon).", "RPBE single point on a slab in our DFT code, with a search for lower electronic states, 2 runs (108 to 139 atoms): 60 to 734 s each on 16 vCPUs (Intel Xeon).", "rev-vdW-DF2 force constants of an adsorbate by finite differences in our DFT code, 6 runs (139 atoms): 3,044 to 10,926 s each on 16 vCPUs (AMD EPYC, Intel Xeon).", "a single point in our DFT code, with no result as it passed its time limit: 10,804 s on 16 vCPUs (Intel Xeon).", "r²SCAN+rVV10 single point on a slab in our DFT code, with a search for lower electronic states (139 atoms): 2,273 s on 32 vCPUs (AMD EPYC)."]}